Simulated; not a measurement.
{"series": "The (311) twin boundary in rutile crystals", "what_changes": "the crystal", "about": "These values are gathered from the members' own records, and the series may have further members that aren't given here. A pair of members is compared in the methods that have both. The methods disagree on it if two put it in opposite orders, each by more than any stated margin, and it's otherwise too close to tell if one is within that margin. Signs are counted likewise. A percentage is null where the mean size is within the margin. Agreement between methods doesn't show that they're right.", "quantities": [{"quantity": "the boundary's energy, in J/m²", "methods_and_checks": [{"for": ["SnO2"], "about": "DFT at 0 K in the DFT code, on the lowest form that a search with potentials found, but for any that was set aside. r²SCAN relaxed it, and HSE06 and PBEsol are single points, scaled to their own bulk volumes. The boundary has the crystal's own composition. The parted faces keep the boundary's repeat, or a small multiple of it, with no larger reconstruction, and may keep part of the boundary. A larger repeat or a further search may find a weaker cut. Too few measurements could be compared to pass or fail our energies of oxides' boundaries. The mean error of r²SCAN was 0.83 J/m² for 2 loosely measured polycrystals, MgO and Al₂O₃ (45% of their size). Two or three ordered boundaries stood for each."}, {"for": ["TiO2"], "about": "DFT at 0 K in the DFT code, on the lowest form that a search with potentials found, but for any that was set aside. r²SCAN relaxed it, and HSE06 and PBEsol are single points, scaled to their own bulk volumes. The boundary has the crystal's own composition. The parted faces keep the boundary's repeat, with no larger reconstruction, and may keep part of the boundary. A larger repeat or a further search may find a weaker cut. Too few measurements could be compared to pass or fail our energies of oxides' boundaries. The mean error of r²SCAN was 0.83 J/m² for 2 loosely measured polycrystals, MgO and Al₂O₃ (45% of their size). Two or three ordered boundaries stood for each."}], "members": [{"member": "SnO2", "r²SCAN": 1.035, "HSE06": 1.028, "PBEsol": 0.924}, {"member": "TiO2", "note": "In our r²SCAN runs a stack of (101) twins, which is the α-PbO₂ structure, lies below rutile, so a boundary can gain by growing it. ", "r²SCAN": 0.45, "HSE06": 0.447, "PBEsol": 0.386}], "agreement": {"margin": 0.02, "all methods": {"on_each_member's_sign": {"agree": 2, "disagree": 0}, "on_each_pair's_order": {"agree": 1, "disagree": 0}}, "HSE06 against r²SCAN": {"on_each_member's_sign": {"agree": 2, "disagree": 0}, "on_each_pair's_order": {"agree": 1, "disagree": 0}, "mean_difference": -0.005, "mean_absolute_difference_as_percent_of_the_mean_size": 0.7, "mean_absolute_difference_in_changes_between_members_as_percent_of_their_mean_size": 0.7}, "PBEsol against r²SCAN": {"on_each_member's_sign": {"agree": 2, "disagree": 0}, "on_each_pair's_order": {"agree": 1, "disagree": 0}, "mean_difference": -0.0875, "mean_absolute_difference_as_percent_of_the_mean_size": 11.8, "mean_absolute_difference_in_changes_between_members_as_percent_of_their_mean_size": 8.0}}}, {"quantity": "the work of separation, in J/m²", "methods_and_checks": [{"for": ["SnO2"], "about": "DFT at 0 K in the DFT code, on the lowest form that a search with potentials found, but for any that was set aside. r²SCAN relaxed it, and HSE06 and PBEsol are single points, scaled to their own bulk volumes. The boundary has the crystal's own composition. The parted faces keep the boundary's repeat, or a small multiple of it, with no larger reconstruction, and may keep part of the boundary. A larger repeat or a further search may find a weaker cut. Too few measurements could be compared to pass or fail our energies of oxides' boundaries. The mean error of r²SCAN was 0.83 J/m² for 2 loosely measured polycrystals, MgO and Al₂O₃ (45% of their size). Two or three ordered boundaries stood for each."}, {"for": ["TiO2"], "about": "DFT at 0 K in the DFT code, on the lowest form that a search with potentials found, but for any that was set aside. r²SCAN relaxed it, and HSE06 and PBEsol are single points, scaled to their own bulk volumes. The boundary has the crystal's own composition. The parted faces keep the boundary's repeat, with no larger reconstruction, and may keep part of the boundary. A larger repeat or a further search may find a weaker cut. Too few measurements could be compared to pass or fail our energies of oxides' boundaries. The mean error of r²SCAN was 0.83 J/m² for 2 loosely measured polycrystals, MgO and Al₂O₃ (45% of their size). Two or three ordered boundaries stood for each."}], "members": [{"member": "SnO2", "r²SCAN": 2.5, "HSE06": 2.23, "PBEsol": 2.2}, {"member": "TiO2", "note": "In our r²SCAN runs a stack of (101) twins, which is the α-PbO₂ structure, lies below rutile, so a boundary can gain by growing it. ", "r²SCAN": 1.91, "HSE06": 1.53, "PBEsol": 1.72}], "agreement": {"margin": 0.04, "all methods": {"on_each_member's_sign": {"agree": 2, "disagree": 0}, "on_each_pair's_order": {"agree": 1, "disagree": 0}}, "HSE06 against r²SCAN": {"on_each_member's_sign": {"agree": 2, "disagree": 0}, "on_each_pair's_order": {"agree": 1, "disagree": 0}, "mean_difference": -0.325, "mean_absolute_difference_as_percent_of_the_mean_size": 14.7, "mean_absolute_difference_in_changes_between_members_as_percent_of_their_mean_size": 18.6}, "PBEsol against r²SCAN": {"on_each_member's_sign": {"agree": 2, "disagree": 0}, "on_each_pair's_order": {"agree": 1, "disagree": 0}, "mean_difference": -0.245, "mean_absolute_difference_as_percent_of_the_mean_size": 11.1, "mean_absolute_difference_in_changes_between_members_as_percent_of_their_mean_size": 18.6}}}, {"quantity": "the excess volume, in Å³/Å²", "methods_and_checks": [{"for": ["SnO2"], "about": "DFT at 0 K in the DFT code, on the lowest form that a search with potentials found, but for any that was set aside. r²SCAN relaxed it, and HSE06 and PBEsol are single points, scaled to their own bulk volumes. The boundary has the crystal's own composition. The parted faces keep the boundary's repeat, or a small multiple of it, with no larger reconstruction, and may keep part of the boundary. A larger repeat or a further search may find a weaker cut. Too few measurements could be compared to pass or fail our energies of oxides' boundaries. The mean error of r²SCAN was 0.83 J/m² for 2 loosely measured polycrystals, MgO and Al₂O₃ (45% of their size). Two or three ordered boundaries stood for each."}, {"for": ["TiO2"], "about": "DFT at 0 K in the DFT code, on the lowest form that a search with potentials found, but for any that was set aside. r²SCAN relaxed it, and HSE06 and PBEsol are single points, scaled to their own bulk volumes. The boundary has the crystal's own composition. The parted faces keep the boundary's repeat, with no larger reconstruction, and may keep part of the boundary. A larger repeat or a further search may find a weaker cut. Too few measurements could be compared to pass or fail our energies of oxides' boundaries. The mean error of r²SCAN was 0.83 J/m² for 2 loosely measured polycrystals, MgO and Al₂O₃ (45% of their size). Two or three ordered boundaries stood for each."}], "members": [{"member": "SnO2", "r²SCAN": 0.14}, {"member": "TiO2", "note": "In our r²SCAN runs a stack of (101) twins, which is the α-PbO₂ structure, lies below rutile, so a boundary can gain by growing it. ", "r²SCAN": 0.18}]}]}